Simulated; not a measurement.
{"formula": "Li4AlRh3O8", "space_group": "R-3m", "property": "electric field gradients and quadrupole couplings", "method": {"name": "r²SCAN", "program": "dft", "known_error": "In our tests on 74 crystals, 83 quadrupole couplings of various elements lay typically 10% from the measured ones, and within 25% four times in five, though small ones can be far off."}, "notes": ["The gradients are for atoms at rest. Vzz is the tensor's principal value of largest size. A coupling is the size of eQVzz/h, for the isotope's tabulated quadrupole moment Q (Stone, IAEA, INDC(NDS)-0833, 2021). A site's number counts its element's sites in the structure's order.", "The remaining notes are on the crystal's structure and ground state.", "In our tests on compounds of Rh, Ir, Pd, Pt or Au with oxygen or a halogen, the gap in r²SCAN was typically 30 to 50% narrower than HSE06's, which may itself be too wide."], "caution": "Some of these results are doubtful; see the notes after them.", "structure": {"cell": {"a": 5.952, "c": 14.189}, "sites": [["Li", "3a", 0, 0, 0], ["Li", "9e", 0.5, 0, 0], ["Al", "3b", 0, 0, 0.5], ["Rh", "9d", 0.5, 0, 0.5], ["O", "6c", 0, 0, 0.2441], ["O", "18h", 0.1564, 0.8436, 0.5747]], "relaxed_in": "r²SCAN", "starting_structure": "a calculated one from the Alexandria database"}, "values": {"sites": {"Li1": {"Vzz_1e21_V_per_m2": 0.055, "asymmetry": 0.0, "isotope": "7Li", "quadrupole_coupling_size_MHz": 0.054, "highest_NQR_line_MHz": 0.027}, "Li2": {"Vzz_1e21_V_per_m2": 0.072, "asymmetry": 0.17, "isotope": "7Li", "quadrupole_coupling_size_MHz": 0.07, "highest_NQR_line_MHz": 0.035}, "Al": {"Vzz_1e21_V_per_m2": 0.65, "asymmetry": 0.0, "Vzz_axis": "along c", "isotope": "27Al", "quadrupole_coupling_size_MHz": 2.32, "highest_NQR_line_MHz": 0.696}, "Rh": {"Vzz_1e21_V_per_m2": -2.17, "asymmetry": 0.85}, "O1": {"Vzz_1e21_V_per_m2": -2.87, "asymmetry": 0.0, "isotope": "17O", "quadrupole_coupling_size_MHz": 1.78, "highest_NQR_line_MHz": 0.533}, "O2": {"Vzz_1e21_V_per_m2": -6.29, "asymmetry": 0.2, "isotope": "17O", "quadrupole_coupling_size_MHz": 3.89, "highest_NQR_line_MHz": 1.16}}}, "ground_state": {"method": "r²SCAN", "program": "dft", "energy_above_hull_meV_per_atom": 5, "magnetic_order": "none"}, "notes_on_the_results": {"notes": ["By Löwdin's projections, Al's p orbital along the axis of Vzz holds 0.44 electrons, and the two across it 0.46 each on average. These counts move charge from anions to cations, so they compare only between sites with like neighbours, and to about 0.03 electron. In our tests an imbalance of under 0.2 electron followed the gradient poorly.", "Where the asymmetry is near 1, Vzz's sign and axis say little."]}, "run_times": {"this_property": ["r²SCAN single point with electric field gradients (16 atoms, 7×7×7 k-mesh): 16 s on 4 vCPUs (Intel Xeon).", "r²SCAN single point (16 atoms, 7×7×7 k-mesh): 20 s on 4 vCPUs (Intel Xeon).", "Together these used 2.4 vCPU-minutes."]}}